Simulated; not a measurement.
{"formula": "Ce7Ni3", "space_group": "P6_3mc", "property": "magnetic ground state among collinear orders", "method": {"name": "r²SCAN", "program": "dft", "known_error": "On compounds of Ce, Yb and the actinides in our tests, it told rightly whether a magnet has a net moment or is an antiferromagnet in 29 of 41, and gave moments to 30 of 43 that have no magnetic order."}, "notes": ["The moments are spins alone, and a site's is that within a sphere whose radius is about 0.4 of its atom's shortest bond.", "A label such as Ce1 counts that element's sites, in the structure's order.", "r²SCAN leaves the 4f electron of trivalent Ce at the Fermi level, which can make an insulator a metal. A partly filled 4f shell has several states in r²SCAN, and a calculation can end in one that is up to 0.1 eV per atom above the lowest.", "r²SCAN can give a metal moments that are too large, or that the real one lacks, and can choose the wrong order.", "The moment on Ce is the spin alone, without the orbital moment, which opposes the spin and is usually larger."], "caution": "Some of these results are doubtful; see the notes after them.", "values": {"magnetic_order": "antiferromagnetic", "kind_of_order_is_decided_in_this_method": false, "net_moment_μB_per_formula_unit": 0.0, "site_moments_μB": {"Ce1": [0.9, -0.9], "Ce2": [0.84, -0.84], "Ce3": [0.74, -0.74]}}, "structure": {"cell": {"a": 9.637, "c": 6.132}, "sites": [["Ce", "2b", "1/3", "2/3", 0], ["Ce", "6c", 0.1268, 0.8732, 0.2071], ["Ce", "6c", 0.4585, 0.5415, 0.4916], ["Ni", "6c", 0.1863, 0.8137, 0.7433]], "relaxed_in": "r²SCAN", "starting_structure": "a measured one from the Crystallography Open Database"}, "measured": ["The measured magnetic order of its Ce atoms is antiferromagnetic, down to 0.35 K, by AC magnetic susceptibility, on a polycrystal (Umeo, thesis, 1996).", "A real order can be non-collinear, or repeat over a longer distance than any of the few arrangements that are calculated."], "ground_state": {"method": "r²SCAN", "program": "dft", "energy_above_hull_meV_per_atom": 96}, "notes_on_the_results": {"notes": ["By their coarse meshes of k-points, the list's energies can be several meV off.", "Its volume ends 9% smaller than in the measured structure from which it began, which is beyond the usual error.", "The magnetic order is undecided, since the lowest states are too close to rank with confidence. One of them has a net moment of 2.7 μB per formula unit, and the values are for another. Spins are opposed in all of the Ce3–Ce3 pairs at 3.36 Å and in all of the Ce1–Ce3 pairs at 3.47 Å.", "This is the lowest state found from 75 collinear starts. The list's distances and energies, per Ce, are from rougher runs with fewer k-points, on the structure relaxed from parallel spins. With the two compared states relaxed and with the full k-points, this state lies 13.8 meV per Ce below parallel spins. The list leaves out further states, from −10.2 up."]}}